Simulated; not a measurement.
{"formula": "Ca3CuRhO6", "space_group": "C2/c", "property": "electronic permittivity and Born charges", "method": {"name": "HSE06 perturbation theory, with the ions held, on the structure from r²SCAN, in its magnetic order", "program": "dft", "known_error": "In our tests of HSE06 on 15 magnetic insulators, beside four in which it gave no value or didn't finish, the electronic permittivity was typically 6% from the measured one, and no crystal's mean error was much over 10%, except in two compounds of Eu, whose values were 20 and 51% too high, but no tested crystal had a moment on a 4d or 5d metal."}, "notes": ["The indices and the reflectance, at normal incidence, hold well below the gap and above the vibrations, and the polarisability is by Clausius and Mossotti's relation. A single permittivity is a mean over directions, and the single index and the reflectance follow from the mean electronic permittivity. The principal indices are listed lowest first, and the birefringence is their spread.", "Tensors have x along a and y in the plane of a and b, and a Born tensor is that of the atom at its site's listed position, with a row for each direction of the field. An element's sites are numbered in the structure's order.", "The structure's stability wasn't tested in HSE06.", "The remaining notes are on the crystal's structure and ground state.", "r²SCAN binds monovalent Cu in oxides too weakly against divalent Cu and the metal, by about 0.1 eV for each Cu atom in our test against measurement. So it makes Cu₂O unstable against CuO and Cu, though the real one is stable.", "r²SCAN can choose the wrong magnetic order, or give one to a crystal that really has none."], "caution": "Some of these results are doubtful; see the notes after them.", "values": {"electronic_permittivity": 4.77, "refractive_index": 2.18, "principal_refractive_indices": [2.027, 2.206, 2.307], "birefringence": 0.28, "reflectance_below_the_gap": 0.138, "electronic_polarisability_Å3_per_formula_unit": 17.7, "electronic_permittivity_tensor": [[5.01, 0, 0.53], [0, 4.87, 0], [0.53, 0, 4.42]], "born_charges_e": [{"site": "Ca1", "mean": 2.74, "tensor": [[3.1, 0, -0.29], [0, 2.68, 0], [-0.18, 0, 2.42]]}, {"site": "Ca2", "mean": 2.57, "tensor": [[2.14, 0.01, -0.19], [0.24, 2.78, 0.51], [-0.2, 0.13, 2.78]]}, {"site": "Cu", "mean": 1.72, "tensor": [[2.54, 0, 0.82], [0, 0.6, 0], [0.74, 0, 2.01]]}, {"site": "Rh", "mean": 3.73, "tensor": [[4.48, -0.25, 0.71], [-0.04, 4.39, 0.34], [0.94, 0.23, 2.33]]}, {"site": "O1", "mean": -2.26, "tensor": [[-3.01, 0.74, 0.09], [0.65, -1.87, -0.21], [-0.11, -0.18, -1.9]]}, {"site": "O2", "mean": -2.33, "tensor": [[-2.24, -0.65, -0.19], [-0.75, -3.13, -0.3], [-0.26, -0.51, -1.61]]}, {"site": "O3", "mean": -2.08, "tensor": [[-1.96, 0.35, -0.32], [-0.01, -1.61, 0.58], [-0.18, 0.53, -2.66]]}]}, "structure": {"cell": {"a": 8.927, "b": 9.236, "c": 6.451, "beta": 90.76}, "sites": [["Ca", "4e", 0, 0.1015, 0.25], ["Ca", "8f", 0.1891, 0.4242, 0.3769], ["Cu", "4e", 0, 0.688, 0.25], ["Rh", "4c", 0.25, 0.25, 0], ["O", "8f", 0.0538, 0.3461, 0.0433], ["O", "8f", 0.142, 0.0686, 0.9337], ["O", "8f", 0.2153, 0.3171, 0.7051]], "relaxed_in": "r²SCAN", "starting_structure": "a measured one from the Crystallography Open Database"}, "ground_state": {"method": "r²SCAN", "program": "dft", "energy_above_hull_meV_per_atom": 20, "magnetic_order": "ferrimagnetic"}, "notes_on_the_results": {"notes": ["Where the gap without exact exchange is narrow or closed, as it is here, HSE06's electronic permittivity can be far off.", "The remaining notes are on the crystal's structure and ground state.", "Without a U, the gap in r²SCAN of a compound with moments on an open d shell can be several times too narrow.", "The ground state leaves out spin–orbit coupling, which is strong on Rh, and can change or remove the moments, and with them the order and any gap."]}, "run_times": {"this_property": ["HSE06 single point (22 atoms, 32 k-points, spin-polarised): 88 s on 16 vCPUs (AMD EPYC).", "HSE06 DFPT permittivity and Born charges with their ground state, with its SCF unconverged (22 atoms, 32 k-points, spin-polarised): 66 s on 32 vCPUs (AMD EPYC).", "HSE06 DFPT permittivity and Born charges with their ground state (22 atoms, 32 k-points, spin-polarised): 67 min on 32 vCPUs (AMD EPYC).", "Together these used 37 vCPU-hours."]}}